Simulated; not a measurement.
{"material": "amorphous SiO₂/largely crystalline HfO₂ with an oxide layer of In, at 3.6×10¹⁴ cations/cm²", "family": "thinner and thicker dipole layers between amorphous silica and largely crystalline hafnia", "design": {"dopant": "In", "codopant": null, "share": 50, "cations": 4}, "added_cations_1e14_per_cm2": {"In": 3.63}, "method": "Learned potentials made this structure. NEP89 quenched the two films, and PET-MAD relaxed them, and then, with every mass set to 25 u, melted the middle of the stack at 5000 K, held it at 3200 K for 4.5 ps, cooled it to 1400 K in 9 ps and then to 100 K, and relaxed it. r²SCAN at 500 eV (PAW, Γ point, dipole correction) then relaxed it for up to 12 steps, towards 0.12 eV/Å. Atoms tagged 0 stayed where the potentials put them, and those tagged 2 moved as one body. The undoped stacks' and crystalline oxides' values were calculated beforehand in the DFT code, with the same PAW files. A threshold shift is the vacuum step of a blank, which is the same stack with a layer of HfO₂, less this stack's. The blank's layer has as many cations as this one. What HSE06 adds to the blank is taken from a blank with eight. No cell was tested for whether bonds still join the silica to the hafnia.", "check_against_measurements": "At this dose the method failed its check. With La, Al and Y, mean shifts from the blank were 0.165 V off, where predicting no shift gives 0.166, though the three came out in the measured order. From the stack with no layer, which wasn't the check's zero, they were 0.05 V off. The measured values were interpolated or scaled from other doses, and the other elements and quantities are unchecked at this one. No measured shift was compared for In.", "limits": "There is no silicon channel, gate metal or fixed charge, and the layer was put at the interface by hand. The potentials have no explicit long-range electrostatics. PET-MAD's energies favour large dipoles more than r²SCAN's do, so it probably exaggerates differences between layers. The slab's free faces can set its gap. The melt's height is fixed by an assumed volume for each oxide, which the added thickness mostly repeats.", "note": "This is one small glass. Its step scatters from glass to glass by 0.6 to 1.2 V, depending on the layer, so only the mean of many is a prediction. A state's shares are as the DFT code divides it among the atoms, and another division would give other shares.", "zero_of_the_shifts": "The blank only adds HfO₂ to HfO₂, which should shift nothing, yet its vacuum step lies 0.21 ± 0.05 V from that of the stack with no layer, for an unknown cause. So the zero of these shifts is unsure by about that much, and those from the blank were mostly more negative than the measured ones. This layer's mean shift is negative from the blank and positive from the stack with no layer, so the calculation doesn't show which way it moves a threshold.", "threshold_shift_of_all_cells_V": {"mean": -0.152, "standard_error": 0.062, "cells": 127, "mean_from_the_stack_with_no_layer": 0.06}, "r2SCAN": {"vacuum_step_hafnia_less_silica_eV": -0.822, "slab_gap_eV": 3.377, "highest_filled_state_shares": {"O": 0.95, "Si": 0.0, "Hf": 0.04, "In": 0.0}, "lowest_empty_state_shares": {"O": 0.55, "Si": 0.06, "Hf": 0.04, "In": 0.34}, "threshold_shift_V": -0.721, "largest_force_left_eV_per_angstrom": 0.181, "dopants": {"In": {"effective_coordination_number": 4.58, "oxygen_bond_angstrom": 2.135, "share_of_its_oxygens_on_Si": 0.56, "share_of_its_oxygens_on_Hf": 0.72}}, "Si_O_Si_bridges": 41, "oxygens_on_one_Si": 14, "O_O_bonds": 0}, "structure_from_the_learned_potentials": {"cell_angstrom": [10.5, 10.5, 28.0], "elements": "O Si Si Si O O O Si O O O O O O O Si O O Si Si O O Si O O Si O O Si O Si O Si O Si O O O Si O O O O O Si Si O O O Si O O O O Si O O Si O O O O O Si O Si O Si Si Si O O O O O Hf O Hf O O Hf Hf Hf Hf Hf O O O Hf O O O O Hf O Hf O O O O O O O O O O O O O Hf O Hf Hf O Hf Hf O O O O Hf Hf O O O Hf O O Hf O Hf Hf Hf O O O Hf O O O O Hf O O In O In O O In O O In O", "tags": "1110101001101010110001001000111010000111111011110110101010000101001110101111211111112121212222212212122212221221222111112111222111222211221221211111111111", "positions_angstrom": [[4.614, 5.685, 15.277], [6.494, 9.655, 10.477], [3.299, 5.543, 14.277], [6.634, 8.382, 7.562], [6.034, 0.711, 10.266], [3.826, 2.789, 8.877], [7.776, 9.354, 11.41], [9.465, 2.589, 8.329], [0.504, 2.255, 7.866], [1.325, 2.682, 15.423], [1.908, 7.322, 10.097], [0.215, 10.23, 7.823], [5.198, 8.986, 11.332], [9.564, 5.928, 6.142], [3.135, 9.54, 12.838], [0.152, 10.073, 6.188], [5.269, 0.852, 12.657], [5.721, 3.214, 11.007], [8.408, 1.641, 5.893], [4.251, 2.934, 7.337], [5.741, 6.997, 7.564], [9.197, 9.849, 16.238], [5.97, 5.375, 7.484], [7.142, 5.053, 6.421], [7.495, 4.88, 11.358], [5.689, 0.572, 6.155], [8.088, 7.968, 7.018], [10.138, 7.206, 8.453], [4.732, 9.799, 12.757], [3.594, 4.104, 13.564], [6.087, 4.735, 10.526], [8.391, 1.663, 7.528], [2.655, 2.491, 10.085], [6.766, 9.087, 9.004], [2.854, 0.858, 6.2], [1.548, 0.157, 5.528], [4.211, 0.313, 5.485], [1.61, 1.208, 9.946], [0.3, 7.15, 9.964], [9.811, 3.979, 12.248], [4.946, 5.806, 10.862], [9.588, 0.482, 12.175], [1.617, 3.678, 10.562], [4.683, 4.481, 7.038], [10.266, 3.066, 15.534], [8.699, 9.189, 14.793], [8.13, 7.698, 15.063], [9.624, 2.862, 9.948], [3.076, 2.492, 6.275], [8.689, 1.252, 13.325], [10.392, 5.619, 10.395], [6.43, 4.784, 8.92], [10.136, 8.377, 10.894], [9.149, 4.119, 7.933], [8.185, 4.0, 12.544], [2.651, 0.53, 7.811], [7.927, 0.07, 14.184], [9.586, 7.378, 6.919], [9.504, 0.503, 5.494], [8.792, 3.213, 5.494], [6.974, 1.133, 5.304], [3.597, 1.937, 11.26], [6.045, 9.573, 6.649], [5.22, 1.725, 11.263], [5.433, 1.809, 7.191], [8.686, 4.574, 6.439], [9.634, 8.823, 13.462], [9.339, 9.343, 11.94], [10.494, 4.04, 10.746], [1.196, 0.878, 8.445], [9.46, 2.157, 14.461], [10.424, 8.464, 6.022], [8.57, 4.986, 18.3], [5.174, 2.472, 18.998], [9.97, 7.2, 17.085], [8.384, 6.176, 16.332], [10.196, 1.214, 20.881], [3.106, 4.234, 18.61], [4.94, 7.972, 18.988], [9.961, 2.304, 17.012], [5.022, 1.504, 17.233], [10.099, 3.713, 18.626], [10.149, 8.814, 18.462], [6.843, 8.884, 18.611], [6.696, 4.993, 22.269], [8.469, 7.792, 19.157], [4.947, 8.945, 22.634], [6.451, 10.49, 17.385], [4.947, 7.577, 21.163], [1.448, 2.598, 19.039], [3.191, 3.742, 20.683], [6.695, 6.46, 20.875], [10.199, 3.742, 20.686], [10.195, 4.991, 22.272], [3.194, 1.213, 20.878], [8.305, 0.972, 17.337], [4.943, 3.695, 22.634], [1.448, 8.941, 22.635], [6.934, 7.398, 17.287], [10.195, 6.461, 20.879], [3.686, 0.194, 18.021], [1.448, 3.694, 22.646], [1.445, 0.884, 22.696], [8.445, 0.888, 22.695], [3.254, 6.89, 13.361], [8.442, 6.139, 22.693], [6.703, 3.74, 20.686], [4.947, 0.886, 22.688], [6.921, 2.487, 17.007], [4.946, 2.327, 21.162], [6.703, 8.99, 20.68], [3.301, 9.015, 14.906], [1.445, 7.576, 21.161], [1.444, 6.138, 22.693], [8.446, 7.578, 21.161], [1.325, 6.418, 16.79], [8.598, 10.232, 18.792], [7.684, 4.628, 13.964], [3.362, 2.92, 17.137], [1.141, 4.926, 18.198], [10.196, 10.238, 22.266], [3.052, 8.813, 18.232], [1.104, 10.15, 18.116], [6.656, 5.029, 16.605], [3.197, 6.462, 20.879], [6.698, 10.241, 22.265], [10.198, 8.99, 20.679], [1.38, 7.746, 18.99], [6.805, 3.894, 18.508], [8.419, 2.455, 19.057], [1.445, 2.329, 21.17], [8.448, 2.331, 21.168], [3.195, 10.238, 22.265], [8.451, 3.696, 22.645], [9.84, 4.605, 15.837], [1.936, 5.564, 15.134], [3.194, 4.99, 22.27], [6.699, 1.212, 20.875], [3.148, 6.176, 17.7], [4.947, 6.138, 22.696], [8.449, 8.944, 22.636], [5.119, 6.514, 17.146], [3.195, 8.99, 20.678], [2.92, 0.432, 15.402], [5.984, 4.004, 14.893], [1.942, 8.291, 16.331], [1.842, 1.343, 17.299], [5.083, 2.23, 15.232], [5.076, 5.028, 18.638], [3.143, 2.327, 14.508], [4.35, 8.358, 16.569], [7.75, 2.387, 12.612], [3.505, 7.168, 11.333], [5.2, 9.175, 14.157]]}, "structure_after_r2SCAN": {"cell_angstrom": [10.5, 10.5, 28.0], "elements": "O Si Si Si O O O Si O O O O O O O Si O O Si Si O O Si O O Si O O Si O Si O Si O Si O O O Si O O O O O Si Si O O O Si O O O O Si O O Si O O O O O Si O Si O Si Si Si O O O O O Hf O Hf O O Hf Hf Hf Hf Hf O O O Hf O O O O Hf O Hf O O O O O O O O O O O O O Hf O Hf Hf O Hf Hf O O O O Hf Hf O O O Hf O O Hf O Hf Hf Hf O O O Hf O O O O Hf O O In O In O O In O O In O", "tags": "1110101001101010110001001000111010000111111011110110101010000101001110101111211111112121212222212212122212221221222111112111222111222211221221211111111111", "positions_angstrom": [[5.067, 4.894, 15.168], [6.798, 9.621, 10.488], [3.712, 4.84, 14.207], [6.634, 8.382, 7.562], [6.273, 0.663, 10.41], [3.826, 2.789, 8.877], [8.244, 9.335, 11.094], [9.465, 2.589, 8.329], [0.504, 2.255, 7.866], [1.635, 2.037, 15.004], [2.112, 6.971, 9.962], [0.215, 10.23, 7.823], [5.736, 8.838, 11.432], [9.564, 5.928, 6.142], [3.471, 8.808, 12.566], [0.152, 10.073, 6.188], [5.101, 0.62, 12.652], [5.752, 3.086, 10.991], [8.408, 1.641, 5.893], [4.251, 2.934, 7.337], [5.741, 6.997, 7.564], [9.547, 9.51, 15.797], [5.97, 5.375, 7.484], [7.142, 5.053, 6.421], [7.576, 4.689, 11.39], [5.689, 0.572, 6.155], [8.088, 7.968, 7.018], [10.138, 7.206, 8.453], [4.976, 9.462, 12.732], [3.947, 3.466, 13.385], [6.152, 4.614, 10.547], [8.391, 1.663, 7.528], [2.699, 2.422, 10.07], [6.766, 9.087, 9.004], [2.854, 0.858, 6.2], [1.548, 0.157, 5.528], [4.211, 0.313, 5.485], [1.594, 1.181, 9.946], [0.499, 7.031, 9.848], [9.97, 3.88, 12.226], [5.057, 5.691, 10.957], [9.949, 0.414, 12.057], [1.706, 3.63, 10.559], [4.683, 4.481, 7.038], [10.672, 2.493, 15.393], [8.978, 8.86, 14.427], [8.448, 7.345, 14.667], [9.658, 2.838, 9.94], [3.076, 2.492, 6.275], [8.906, 1.014, 13.179], [10.451, 5.562, 10.354], [6.43, 4.784, 8.92], [10.606, 8.394, 10.694], [9.149, 4.119, 7.933], [8.362, 3.828, 12.521], [2.651, 0.53, 7.811], [8.123, -0.287, 13.818], [9.586, 7.378, 6.919], [9.504, 0.503, 5.494], [8.792, 3.213, 5.494], [6.974, 1.133, 5.304], [3.648, 1.728, 11.153], [6.045, 9.573, 6.649], [5.26, 1.593, 11.281], [5.433, 1.809, 7.191], [8.686, 4.574, 6.439], [9.99, 8.605, 13.159], [9.746, 9.295, 11.71], [10.592, 3.988, 10.713], [1.196, 0.878, 8.445], [9.583, 1.841, 14.395], [10.424, 8.464, 6.022], [8.957, 4.127, 18.459], [5.548, 1.619, 18.824], [10.266, 6.545, 16.785], [8.669, 5.746, 15.846], [10.596, 0.292, 20.697], [3.495, 3.389, 18.443], [5.366, 7.119, 18.784], [10.43, 1.592, 16.809], [5.371, 0.71, 17.07], [10.493, 2.915, 18.471], [10.553, 7.948, 18.36], [7.27, 8.117, 18.426], [7.096, 4.07, 22.086], [8.824, 6.928, 18.963], [5.347, 8.023, 22.45], [6.852, 9.788, 17.278], [5.347, 6.654, 20.98], [1.845, 1.71, 18.866], [3.591, 2.82, 20.5], [7.095, 5.538, 20.691], [10.599, 2.82, 20.503], [10.595, 4.069, 22.088], [3.593, 0.291, 20.694], [8.683, 0.28, 17.153], [5.342, 2.773, 22.45], [1.848, 8.019, 22.452], [7.304, 6.813, 16.917], [10.594, 5.539, 20.695], [4.05, -0.651, 17.76], [1.847, 2.772, 22.462], [1.844, -0.038, 22.512], [8.845, -0.034, 22.511], [3.595, 6.34, 13.491], [8.842, 5.217, 22.509], [7.102, 2.818, 20.502], [5.346, -0.036, 22.504], [7.307, 1.814, 16.778], [5.346, 1.404, 20.979], [7.103, 8.068, 20.497], [3.593, 8.211, 14.811], [1.845, 6.654, 20.977], [1.844, 5.216, 22.51], [8.846, 6.656, 20.978], [1.614, 5.563, 16.68], [9.035, 9.357, 18.476], [8.008, 4.382, 14.022], [3.665, 2.096, 16.952], [1.55, 4.119, 18.142], [10.595, 9.316, 22.083], [3.409, 7.974, 18.063], [1.506, 9.281, 18.009], [7.18, 4.401, 16.56], [3.597, 5.54, 20.695], [7.098, 9.319, 22.082], [10.598, 8.068, 20.496], [1.756, 6.829, 18.804], [7.239, 3.13, 18.39], [8.828, 1.55, 18.86], [1.845, 1.407, 20.986], [8.847, 1.408, 20.984], [3.594, 9.315, 22.082], [8.85, 2.774, 22.461], [10.333, 4.026, 15.861], [2.345, 4.782, 15.054], [3.594, 4.068, 22.086], [7.099, 0.29, 20.692], [3.531, 5.335, 17.501], [5.347, 5.216, 22.512], [8.849, 8.022, 22.453], [5.507, 5.731, 17.044], [3.595, 8.067, 20.495], [3.055, -0.319, 15.179], [6.495, 3.227, 14.967], [2.275, 7.47, 16.223], [2.16, 0.488, 17.081], [5.425, 1.531, 15.128], [5.47, 4.188, 18.471], [3.513, 1.618, 14.298], [4.686, 7.539, 16.378], [7.916, 2.202, 12.58], [3.54, 6.943, 11.432], [5.403, 8.936, 14.169]]}, "run_times": ["melt and quench of 2 cells with the learned potential PET-MAD, 64 runs (154 atoms): 1,990 to 5,156 s each on 4 vCPUs (AMD EPYC, Intel Xeon).", "r²SCAN relaxation, 127 runs (154 atoms): 94 to 569 s each on 16 vCPUs (AMD EPYC, Intel Xeon).", "HSE06 single point, 4 runs (154 atoms): 332 to 412 s each on 16 vCPUs (AMD EPYC)."]}